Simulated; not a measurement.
{"formula": "RuO(SO4)", "space_group": "C2/c", "property": "lattice thermal conductivity", "of": {"temperature_K": 600}, "method": {"name": "the phonons' Boltzmann equation by relaxation times, with three-phonon and isotope scattering but none by spins, and wave-like tunnelling between branches, on forces from r²SCAN", "program": "The DFT code and phono3py 4.13, with our own scripts for the force constants", "known_error": "In our tests near 300 K, some in PBEsol, crystals that were too anharmonic for this method or had imaginary modes came out at 0.3 to 4 times the measured value."}, "notes": ["The crystal is taken as perfectly ordered, and any mixing of its elements on one kind of site, as in a solid solution, would usually lower the conductivity, and greatly if their masses differ widely.", "The forces are those of the antiferromagnetic state that was calculated, at 0 K. Heat that the spins carry is left out, and so is their scattering of phonons. That scattering would lower the lattice's part, above all where the spins are disordered. In our test at 300 K, MnF₂, MnO and MnTe, and NiO and Fe₂O₃ with a U, came out at 0.7 to 1.4 times their measured conductivities, but Cr₂O₃ at 3.4 times.", "An element's sites are numbered in the order in which the structure lists them.", "Wavevectors q are in the reciprocal axes of the conventional cell.", "The remaining notes are on the crystal's structure and ground state.", "r²SCAN can choose the wrong magnetic order, or give one to a crystal that really has none."], "caution": "Some of these results are doubtful; see the notes after them.", "structure": {"cell": {"a": 7.299, "b": 7.083, "c": 7.156, "beta": 119.5}, "sites": [["Ru", "4a", 0, 0, 0], ["S", "4e", 0, 0.3949, 0.25], ["O", "4e", 0, 0.9433, 0.25], ["O", "8f", 0.0139, 0.2803, 0.4292], ["O", "8f", 0.1807, 0.4734, 0.8326]], "relaxed_in": "r²SCAN", "starting_structure": "a calculated one from the Alexandria database"}, "values": {"conductivity_W_per_m_K": null}, "ground_state": {"method": "r²SCAN", "program": "dft", "energy_above_hull_meV_per_atom": 9, "magnetic_order": "antiferromagnetic"}, "notes_on_the_results": {"notes": ["The conductivity isn't settled, since the fitted force constants give imaginary phonons, among them one of 20i cm⁻¹ at q = (1/2, 1/2, 0) (in the Brillouin zone of C2/c), with 100% of its kinetic energy on O (57% on O2 and 34% on O3), so the crystal may be unstable at 0 K in this method, though the error from the fit or the k-points can be as large in a soft mode.", "With the imaginary modes simply left out, phono3py gives 2.3 W/(m K) at 600 K, as a mean over directions, with principal values from 1.1 to 3.5. That is by relaxation times and tunnelling, and without four-phonon scattering. It may be far off, and counts as no value. In our test in DFT, five real crystals with modes of up to 110i cm⁻¹ came out at 0.3 to 1.9 times their measured conductivities.", "In its harmonic spectrum, by frozen waves, a mode at Γ or on the zone's boundary is too soft, beside the calculation's noise, to be sure of its frequency or that it's real.", "The remaining notes are on the crystal's structure and ground state.", "The crystal lies 9 meV per atom above another structure of this formula, one from our own calculations in space group C2/c too but with its atoms arranged differently.", "Without a U, the gap in r²SCAN of a compound with moments on an open d shell can be several times too narrow.", "The ground state leaves out spin–orbit coupling, which is strong on Ru, and can change or remove the moments, and with them the order and any gap."]}, "run_times": {"this_property": ["Drawing of randomly displaced supercells: 4 s on 4 vCPUs (AMD EPYC).", "r²SCAN single point, 54 runs (spin-polarised): from 24 s (84 atoms, 2×2×2 k-mesh) to 2.4 min (140 atoms, 16 k-points) on 16 vCPUs (AMD EPYC), summing to 53 min.", "PBEsol+U single point, 2 runs (28 atoms, 32 k-points, spin-polarised): 18 to 20 s each on 4 vCPUs (AMD EPYC).", "PBEsol+U single point (28 atoms, 120 k-points, spin-polarised): 12 s on 16 vCPUs (AMD EPYC).", "PBEsol+U search for the lowest filling of the orbitals (28 atoms, 8 k-points, spin-polarised, light settings): 27 s on 4 vCPUs (AMD EPYC).", "PBEsol+U relaxation (28 atoms, 32 k-points, spin-polarised, 8 steps): 18 s on 16 vCPUs (AMD EPYC).", "PBEsol+U single point with band energies, 2 runs (28 atoms, 120 k-points, spin-polarised): 17 s (bands at 26 k-points) and 28 s (bands at 85 k-points) on 16 vCPUs (AMD EPYC).", "PBEsol+U DFPT permittivity and Born charges with their ground state (28 atoms, 72 k-points, 7×7×7 k-mesh for the density and further k-points of its own for the field's response, spin-polarised): 3.8 min on 32 vCPUs (AMD EPYC).", "phono3py, harmonic phonons, after a fit of force constants to given forces (14 atoms, 490 q-points): 80 s on 16 vCPUs (AMD EPYC).", "phono3py, phonon Boltzmann transport by relaxation times with three-phonon scattering, after a fit of force constants to given forces (14 atoms, 490 q-points): 3.3 min on 16 vCPUs (AMD EPYC).", "Together these used 18 vCPU-hours."]}}